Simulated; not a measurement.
{"formula": "Na3Sm2TmSe6", "space_group": "C2/m", "property": "band gap", "method": {"name": "HSE06, without phonons or spin–orbit coupling", "program": "our DFT code", "known_error": "In our tests on six semiconductors with 4f electrons in the core, HSE06's gap was narrower than the measured one, mostly an edge of absorption, by 0.35 eV on average and by up to 0.6."}, "notes": ["HSE06's band edges were sought on its k-mesh, at points where the ground state's bands lie at or near their edges, and where its own levels pointed to a narrower gap. So a place that symmetry doesn't fix is usually taken from those bands, and is only rough.", "Real 4f levels can lie within the gap, and absorb light below it.", "Coordinates of k are in the reciprocal axes of the conventional cell.", "The remaining notes are on the crystal's structure and ground state.", "Sm and Tm are calculated as trivalent, with their 4f electrons held in the core, so those moments and levels are left out. Their PAW files are pslibrary's, regenerated with an added f projector that was set by agreement with VASP.", "Sm's empty 4f level may really lie below the conduction band, and narrow the gap. Tm's empty 4f level may really lie below the conduction band, and narrow the gap."], "values": {"band_gap_eV": 2.58, "gap_type": "indirect", "valence_top_at": "Γ", "conduction_bottom_at": "zone-boundary point k = (0, 1, 0)", "least_direct_gap_eV": 3.05, "least_direct_gap_at": "near k = (0.02, 0.79, −0.02)"}, "structure": {"cell": {"a": 7.177, "b": 12.431, "c": 7.275, "beta": 109.22}, "sites": [["Na", "2a", 0, 0, 0], ["Na", "4g", 0, 0.3318, 0], ["Sm", "4h", 0, 0.1664, 0.5], ["Tm", "2d", 0, 0.5, 0.5], ["Se", "4i", 0.2534, 0, 0.7345], ["Se", "8j", 0.2408, 0.3374, 0.7349]], "relaxed_in": "r²SCAN+rVV10", "starting_structure": "a calculated one from the Alexandria database"}, "ground_state": {"method": "r²SCAN+rVV10", "program": "our DFT code", "energy_above_hull_meV_per_atom": 3, "band_gap_eV": 2.13, "magnetic_order_without_4f_moments": "none"}, "run_times": {"this_property": ["Our DFT code, HSE06 single point with band energies (12 atoms, 36 k-points, bands at 4 k-points): 3.4 min on 16 vCPUs (Intel Xeon)."]}}